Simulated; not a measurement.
{"material": "amorphous Sb₁₉Ge₁₂Se₆₉", "family": "infrared chalcogenide glasses", "design": {"base": "Se", "second": "Sb", "second_percent": 19, "third": "Ge", "third_percent": 12, "fourth": null, "fourth_percent": 0}, "nominal_atomic_percent": {"Ge": 12.0, "Sb": 19.0, "Se": 69.0}, "method": "One cell of this glass, which learned potentials quenched from the melt and DFT then relaxed. One cell's values scatter about the glass's. The melts were cooled under a load, which was chosen to bring six trial glasses near their measured densities. So fast a quench leaves more disorder than a real glass has, and the composition may really crystallise or unmix. The cells were relaxed in r²SCAN+rVV10 at one k-point, without spin, first by VASP and then more tightly by our DFT code, which moved this cell's atoms by up to 0.09 Å. The density, the neighbours, the spectrum and HSE06's levels are our DFT code's, of the cells as it left them. The moduli, the formation energy and any dielectric constant are VASP's, of the cells as VASP had left them. A cell counts as relaxed if no force is over 0.15 eV/Å. A learned potential proposes how the ions follow a strain or a field, and directions in which it slides are pinned. That can leave one cell's modulus a fifth too high. The moduli are Voigt's averages, an upper bound. Neighbours are counted within 0.4 Å of the sum of their covalent radii but not across four-membered rings, and their means are over the atoms. The mean bond length averages each kind of bond's median. The formation energy is from the elements' crystals and molecules, whose runs had their own cutoff and k-meshes, with no correction. The electrons' responses are plain r²SCAN's. The spectrum is our DFT code's, of independent electrons on a 2×2×2 mesh, with the empty bands raised by HSE06's shift. Tauc's line is fitted where α is 100,000 to 400,000 per cm. The index is at 1550 nm, from that spectrum alone. The index leaves out the defects' absorption, below the Tauc gap or under 0.25 eV in r²SCAN. From that cut up to the foot of the range of Tauc's fit, or to 0.2 eV above the cut if that is higher, ε₂ is capped by a curve of Tauc's form, (1 − cut/E)², which is scaled to meet the spectrum there, so that ε₂ falls to zero with no step. That shape is a choice. The cut, and the share of ε₂ that the cap keeps, are the whole glass's. A nearly gapless cell's index can be a fifth from the others'. In plain r²SCAN this cell's gap is 0.26 eV at Γ, but 0.14 eV on the spectrum's mesh, so a gap at Γ overstates its band gap.", "check_against_measurements": {"summary": "Against measurements on chalcogenide films and glasses, this method's mean error, and its root-mean-square error in a change, were: density 3% low and 4% (32 cases, and 1 with no value); Young's modulus 14% low and 20% (32 cases); index 7% high and 11% (18 cases); dielectric constant κ 4% high and 24% (8 cases, and 2 with no value); Tauc gap 22% low and 29% (27 cases). Over amorphous materials of all sorts, they were 1% high and 2% for 50 bond lengths, and 1% high and 13% for 53 coordination numbers. Between like materials the Tauc gap did no better than predicting no change. There were too few cases to judge dielectric constant κ. No formation energy or thermal conductivity was compared. The check didn't have the cap on the spectrum, or our DFT code's relaxation, spectra and levels, so the errors with those are untested.", "properties": {"density": {"bar": "met", "least_change_taken_as_resolved": "10%"}, "Young's modulus": {"bar": "missed, with an error in a change of 20%, against a bar of 13% and 44% for predicting no change", "least_change_taken_as_resolved": "22%"}, "refractive index": {"bar": "missed, with an error in a change of 11%, against a bar of 3.5% and 22% for predicting no change", "least_change_taken_as_resolved": "13%"}, "mean bond length": {"bar": "missed, with an error in a change of 2.7% among films, against a bar of 2% and 22% for predicting no change", "least_change_taken_as_resolved": "4%"}, "mean coordination number": {"bar": "missed, with an error in a change of 13% (15% among films), against a bar of 10% and 69% for predicting no change", "least_change_taken_as_resolved": "17%"}}, "failed": {"Tauc gap, between like materials": "an error in a change of 29%, against a bar of 9% and 24% for predicting no change"}}, "atoms_in_the_cell": {"Ge": 12, "Sb": 20, "Se": 71}, "density_g_per_cm3": 4.755, "youngs_modulus_gpa": null, "mean_coordination": 2.505, "mean_bond_length_angstrom": 2.506, "formation_energy_ev_per_atom": -0.135, "refractive_index": 2.871, "tauc_gap_ev": 1.388, "bulk_modulus_gpa": null, "shear_modulus_gpa": null, "hse06_gap_between_levels_at_gamma_ev": 0.407, "failures": ["It gave no response to a field. As VASP had left it, its gap in r²SCAN is under 0.25 eV, which is too narrow for a finite field."], "structure_from_the_learned_potential": {"cubic_cell_side_angstrom": 14.607, "positions_angstrom": {"Ge": [[5.32, 13.048, 12.787], [3.822, 1.707, 13.244], [4.635, 9.382, 12.865], [10.023, 13.828, 13.874], [0.745, 2.111, 0.285], [0.31, 2.749, 3.779], [4.844, 4.151, 6.342], [9.918, 13.18, 6.282], [9.826, 7.508, 0.83], [12.979, 11.799, 12.576], [7.967, 4.408, 0.819], [0.289, 12.308, 3.075]], "Sb": [[7.056, 4.897, 3.997], [12.296, 2.409, 6.99], [12.048, 9.046, 9.972], [13.513, 6.17, 3.294], [5.64, 13.875, 7.389], [9.987, 5.263, 7.252], [7.003, 8.363, 8.861], [1.347, 8.804, 3.06], [9.083, 13.447, 2.79], [11.945, 6.122, 13.051], [10.224, 9.048, 6.775], [12.607, 11.441, 5.185], [0.84, 12.827, 10.601], [1.727, 7.879, 12.083], [3.43, 7.316, 5.276], [4.456, 4.72, 11.772], [4.288, 10.812, 5.316], [10.75, 9.873, 2.804], [7.047, 6.267, 12.814], [3.22, 0.953, 5.006]], "Se": [[10.488, 0.416, 11.851], [9.584, 7.37, 13.047], [9.201, 1.115, 8.691], [9.11, 9.627, 9.478], [0.033, 10.511, 1.556], [6.474, 13.654, 3.167], [8.54, 11.954, 13.734], [14.103, 8.228, 4.761], [7.161, 3.586, 6.254], [0.834, 6.734, 1.592], [5.039, 12.078, 9.37], [11.894, 7.0, 7.436], [0.363, 4.177, 13.783], [14.486, 3.549, 7.797], [5.579, 0.366, 14.136], [7.341, 2.831, 2.455], [0.626, 11.031, 8.687], [9.201, 11.331, 5.04], [0.646, 11.33, 12.865], [3.378, 9.476, 10.864], [5.302, 8.727, 4.084], [7.931, 7.859, 6.465], [2.952, 9.348, 6.92], [11.125, 4.003, 5.238], [3.175, 13.359, 6.428], [4.426, 4.624, 4.026], [0.476, 4.782, 4.957], [12.789, 13.369, 3.391], [4.428, 11.361, 14.201], [2.077, 2.716, 2.147], [14.293, 1.76, 9.354], [2.415, 13.411, 2.59], [13.525, 3.432, 12.116], [8.484, 1.275, 10.868], [2.268, 5.662, 10.759], [6.466, 6.255, 0.797], [8.452, 9.219, 1.647], [6.417, 11.508, 6.602], [8.497, 13.373, 8.212], [6.305, 0.582, 4.915], [11.654, 9.871, 12.404], [11.236, 3.656, 12.848], [3.578, 2.372, 7.24], [6.317, 4.379, 9.62], [0.624, 11.506, 5.279], [4.032, 2.282, 10.949], [1.766, 0.485, 13.525], [7.919, 6.034, 9.921], [8.149, 3.653, 13.243], [12.037, 8.296, 1.093], [12.113, 12.847, 14.546], [9.98, 5.337, 1.743], [7.345, 12.354, 11.749], [3.536, 7.676, 14.068], [3.952, 3.761, 14.324], [9.505, 0.767, 0.98], [12.842, 2.856, 2.568], [12.248, 6.514, 10.511], [12.05, 12.89, 7.26], [0.983, 0.06, 8.376], [9.888, 0.383, 4.728], [10.614, 7.864, 4.383], [6.888, 8.966, 12.427], [13.308, 1.148, 1.017], [0.117, 8.936, 9.569], [12.892, 13.316, 10.764], [4.446, 6.218, 7.42], [0.486, 0.886, 5.192], [10.931, 3.476, 8.963], [3.922, 13.502, 10.894], [3.628, 11.449, 2.788]]}}, "structure_relaxed_by_dft": {"cubic_cell_side_angstrom": 14.601, "positions_angstrom": {"Ge": [[5.008, 13.066, 12.808], [3.788, 1.745, 13.24], [4.518, 9.449, 12.907], [9.738, 13.685, 13.707], [0.629, 2.205, 0.287], [0.296, 2.815, 3.78], [4.746, 4.439, 6.399], [10.089, 13.144, 6.069], [9.885, 7.616, 0.868], [12.693, 11.46, 12.45], [7.922, 4.528, 0.938], [0.674, 12.174, 2.858]], "Sb": [[7.139, 4.992, 4.159], [11.888, 2.443, 7.028], [12.224, 8.446, 10.198], [13.41, 6.209, 3.135], [5.594, 14.459, 7.639], [9.684, 5.466, 7.376], [7.127, 8.583, 9.162], [1.586, 8.52, 2.437], [8.87, 13.425, 2.634], [11.865, 5.706, 13.365], [10.348, 9.163, 6.909], [12.999, 11.419, 5.1], [14.443, 12.32, 9.801], [1.717, 7.793, 12.084], [3.596, 7.796, 5.474], [4.531, 4.682, 11.762], [5.234, 11.018, 5.053], [10.764, 9.929, 3.004], [7.066, 6.405, 12.929], [3.31, 1.162, 4.938]], "Se": [[10.214, 0.179, 11.66], [9.635, 7.34, 13.061], [9.109, 1.649, 8.821], [9.344, 9.569, 9.827], [0.412, 10.507, 1.165], [6.362, 13.903, 3.329], [8.232, 11.879, 13.616], [14.308, 8.338, 4.272], [7.028, 3.655, 6.403], [0.594, 6.48, 1.198], [4.859, 12.631, 9.581], [11.764, 6.941, 7.673], [14.578, 4.019, 13.423], [14.236, 3.278, 7.845], [5.526, 0.379, 14.124], [7.337, 2.95, 2.578], [0.618, 10.401, 8.246], [9.128, 11.229, 5.115], [0.444, 12.005, 12.244], [3.299, 9.467, 10.887], [5.522, 8.641, 3.934], [7.992, 8.068, 6.722], [3.858, 9.936, 6.976], [10.831, 4.114, 5.372], [3.462, 13.623, 6.417], [4.492, 4.978, 4.087], [0.367, 4.852, 4.919], [13.124, 13.152, 3.159], [4.262, 11.375, 14.266], [1.995, 2.905, 2.069], [14.268, 1.684, 9.547], [2.745, 13.338, 2.48], [13.124, 2.637, 12.186], [8.228, 1.307, 10.908], [2.331, 5.604, 10.804], [6.458, 6.415, 0.873], [8.522, 9.302, 1.738], [6.961, 12.188, 7.538], [8.932, 13.277, 8.188], [6.548, 0.823, 5.111], [12.682, 9.141, 12.733], [10.879, 3.341, 12.88], [3.35, 2.715, 7.139], [6.453, 4.391, 9.714], [0.996, 11.327, 5.073], [4.068, 2.258, 10.934], [1.686, 0.618, 13.487], [7.96, 6.105, 10.091], [8.006, 3.749, 13.348], [12.07, 8.361, 1.241], [11.886, 12.741, 14.275], [9.99, 5.403, 1.755], [6.936, 12.34, 11.585], [3.517, 7.665, 14.091], [3.952, 3.854, 14.259], [9.352, 0.678, 0.825], [12.776, 2.747, 2.666], [12.679, 5.981, 10.897], [12.322, 13.202, 6.913], [0.862, 14.319, 8.561], [10.035, 0.266, 4.425], [10.726, 7.895, 4.57], [6.813, 9.053, 12.535], [13.287, 1.107, 1.068], [0.25, 8.388, 9.379], [11.928, 12.064, 10.237], [4.613, 6.508, 7.516], [0.678, 0.9, 5.086], [10.667, 3.545, 9.148], [3.337, 13.553, 11.169], [3.743, 11.216, 2.899]]}}, "structure_as_vasp_had_left_it": {"cubic_cell_side_angstrom": 14.604, "positions_angstrom": {"Ge": [[5.029, 13.067, 12.817], [3.812, 1.745, 13.26], [4.532, 9.445, 12.912], [9.757, 13.679, 13.71], [0.644, 2.217, 0.303], [0.281, 2.848, 3.791], [4.759, 4.429, 6.382], [10.06, 13.144, 6.087], [9.898, 7.616, 0.853], [12.703, 11.44, 12.458], [7.948, 4.52, 0.923], [0.625, 12.198, 2.865]], "Sb": [[7.16, 4.995, 4.144], [11.941, 2.457, 7.019], [12.256, 8.417, 10.212], [13.391, 6.232, 3.137], [5.57, 14.48, 7.639], [9.68, 5.451, 7.372], [7.104, 8.564, 9.139], [1.577, 8.547, 2.435], [8.871, 13.406, 2.649], [11.902, 5.697, 13.38], [10.349, 9.145, 6.931], [12.963, 11.421, 5.117], [14.407, 12.346, 9.79], [1.721, 7.778, 12.098], [3.585, 7.776, 5.447], [4.548, 4.68, 11.762], [5.158, 11.047, 5.082], [10.765, 9.912, 3.021], [7.097, 6.398, 12.909], [3.282, 1.152, 4.921]], "Se": [[10.257, 0.197, 11.678], [9.668, 7.338, 13.044], [9.143, 1.62, 8.806], [9.325, 9.561, 9.791], [0.398, 10.538, 1.159], [6.346, 13.879, 3.324], [8.257, 11.866, 13.588], [14.295, 8.366, 4.272], [7.042, 3.642, 6.386], [0.592, 6.497, 1.203], [4.857, 12.653, 9.584], [11.767, 6.927, 7.686], [14.599, 4.023, 13.424], [14.262, 3.338, 7.884], [5.55, 0.374, 14.143], [7.361, 2.943, 2.57], [0.575, 10.425, 8.231], [9.116, 11.219, 5.135], [0.436, 12.034, 12.223], [3.293, 9.472, 10.902], [5.511, 8.688, 3.934], [7.994, 8.044, 6.703], [3.783, 9.91, 6.975], [10.841, 4.108, 5.363], [3.42, 13.633, 6.441], [4.51, 4.978, 4.067], [0.352, 4.886, 4.931], [13.076, 13.17, 3.181], [4.309, 11.369, 14.286], [1.999, 2.936, 2.093], [14.29, 1.725, 9.564], [2.699, 13.375, 2.49], [13.154, 2.623, 12.193], [8.269, 1.313, 10.902], [2.341, 5.596, 10.801], [6.486, 6.41, 0.858], [8.525, 9.292, 1.733], [6.927, 12.197, 7.522], [8.892, 13.284, 8.203], [6.511, 0.817, 5.089], [12.751, 9.118, 12.747], [10.9, 3.332, 12.886], [3.353, 2.712, 7.125], [6.462, 4.373, 9.703], [0.962, 11.348, 5.079], [4.091, 2.246, 10.949], [1.707, 0.621, 13.517], [7.966, 6.093, 10.066], [8.045, 3.735, 13.335], [12.081, 8.376, 1.24], [11.894, 12.714, 14.294], [10.016, 5.401, 1.742], [6.949, 12.346, 11.571], [3.527, 7.664, 14.102], [3.976, 3.86, 14.271], [9.359, 0.659, 0.835], [12.77, 2.767, 2.658], [12.752, 5.957, 10.916], [12.292, 13.208, 6.933], [0.835, 14.322, 8.545], [9.996, 0.272, 4.448], [10.718, 7.865, 4.572], [6.826, 9.044, 12.511], [13.306, 1.111, 1.083], [0.256, 8.407, 9.373], [11.898, 12.014, 10.253], [4.612, 6.5, 7.499], [0.642, 0.929, 5.104], [10.685, 3.534, 9.134], [3.341, 13.561, 11.192], [3.701, 11.256, 2.899]]}}, "notes_on_the_results": {"why_null": "Values of youngs_modulus_gpa, bulk_modulus_gpa and shear_modulus_gpa that aren't known to be sound are left out."}, "run_times": ["melt and quench on a learned NEP in LAMMPS, and an anneal on PET-MAD-S 1.6, 6 runs (97 to 103 atoms): 630 to 675 s each on 4 vCPUs (Intel Xeon).", "r²SCAN+rVV10 relaxation in our DFT code, 6 runs (97 to 103 atoms): 87 to 254 s each on 8 vCPUs (AMD EPYC).", "r²SCAN optical spectrum and HSE06 levels in our DFT code, 6 runs (97 to 103 atoms): 126 to 177 s each on 16 vCPUs (AMD EPYC)."]}